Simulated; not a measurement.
{"formula": "Ag3PSe4", "space_group": "I-42m", "property": "vacancy", "of": {"defect": "Se vacancy", "charge": 0}, "method": {"name": "r²SCAN+rVV10 supercell, relaxed in a fixed cell", "program": "dft", "known_error": "In 25 pure metals the vacancy's energy was 0.3 eV from the measured one on average and up to 1.1 eV off, and five vacancies other than O's in compounds with a gap were 0.2 to 1.1 eV too low; no alloy or metallic compound was checked, and of magnetic compounds only two oxides, whose O vacancies were 0.3 and 0.9 eV too high."}, "notes": ["Only the neutral defect was calculated, though in a crystal with a gap a charged one may cost less.", "The remaining notes are on the crystal's structure and ground state.", "r²SCAN+rVV10 puts Cu's and Ag's filled d levels too high, so such a compound's gap is typically 0.6 to 1.1 eV too narrow, and can close."], "values": {"formation_energy_with_its_atom_put_in_its_element_eV": null, "element_as": null, "change_of_net_moment_muB": null}, "structure": {"cell": {"a": 5.931, "c": 11.221}, "sites": [["Ag", "2a", 0, 0, 0], ["Ag", "4d", 0, 0.5, 0.25], ["P", "2b", 0, 0, 0.5], ["Se", "8i", 0.2183, 0.2183, 0.386]], "relaxed_in": "r²SCAN+rVV10", "starting_structure": "a calculated one from the Open Quantum Materials Database"}, "ground_state": {"method": "r²SCAN+rVV10", "program": "dft", "energy_above_hull_meV_per_atom": 41, "magnetic_order": "none"}, "notes_on_the_results": {"notes": ["Its energy isn't settled. Of the 37 atoms over 5.2 Å away, it moves 8 by more than the 0.5 Å that is allowed. The largest such move is Ag's 0.66 Å, so the supercell may be too small for it, or the crystal unstable. The crystal itself has a lower form, into which the defect lets it relax. With the atom put back, the supercell of 64 atoms relaxes to 10 meV per atom under the crystal, or 0.64 eV in all. There Ag has moved furthest, by 0.68 Å, and to within 0.1 Å the space group is C2. In a supercell of 64 atoms that repeats every 11.9 Å, the calculation gave 1.35 eV for the vacancy, against trigonal Se (space group P3_121). The vacancy is set against the supercell relaxed without it, which lies 0.64 eV under the undistorted crystal. A lone vacancy's energy in this crystal may be very different, so nothing here counts as a value. A learned potential (PET-OMat) gave DFT its first guess.", "The remaining notes are on the crystal's structure and ground state.", "Another structure of this formula, one from the Materials Project in space group Pmn2_1, lies 26 meV per atom below the crystal."]}, "run_times": {"this_property": ["The learned potential PET-OMat, relaxations of a supercell with a vacancy (63 atoms, 1 defect position): 2.2 min on 16 vCPUs (AMD EPYC).", "r²SCAN+rVV10 relaxation in a fixed cell, 4 runs (9 k-points): from 70 s (63 atoms, 7 steps) to 2.1 min (63 atoms, 11 steps) on 16 vCPUs, summing to 6.8 min.", "r²SCAN+rVV10 single point, 9 runs: from 25 s (63 atoms, 9 k-points) to 2.5 min (63 atoms, 9 k-points, spin-polarised) on 16 vCPUs, summing to 13 min.", "r²SCAN+rVV10 single point (8 atoms, 72 k-points): 14 s on 4 vCPUs (Intel Xeon).", "Together these used 5.9 vCPU-hours.", "Its runs, timed or not, include those on the perfect crystal, but not any shared ones behind its element's energy."]}}